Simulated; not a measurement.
{"formula": "La2O3", "space_group": "Ia-3", "property": "relaxed structure and ground state", "method": {"name": "B3LYP", "program": "dft", "in_general": "The crystal is relaxed with density functional theory in a plane-wave PAW code, using B3LYP, a hybrid functional that was fitted to molecules, with a fifth of exact exchange, with spin. DFT starts from a learned potential's guess (PET-MAD or PET-OMat) where that lies near the starting structure, and from the starting structure too where the guess goes far. A few collinear magnetic orders are tried wherever a moment survives, and the relaxation keeps the starting symmetry unless such an order lowers it. All this is at 0 K, for perfectly ordered crystals, without zero-point energy, spin–orbit coupling, a Hubbard U or long-range dispersion forces. Here r²SCAN relaxes each crystal first and searches its magnetic orders. B3LYP then relaxes it again on a coarser k-mesh, and its energy is corrected to the usual mesh by the change that r²SCAN shows between the two. In HSE06, where we tested it, that leaves an error of about 2 meV per atom in an insulator, and up to 20 in a metal. Where both functionals give a crystal no moments and a gap of over 0.15 eV, and r²SCAN shows that the coarser mesh displaces its structure, that is corrected in the same way."}, "values": {"volume_Å3_per_atom": 18.82, "density_g_per_cm3": 5.75, "formation_energy_eV_per_atom": -3.752, "band_gap_eV": 5.27, "least_direct_gap_eV": 5.44, "magnetic_order": "none"}, "structure": {"cell": {"a": 11.462}, "sites": [["La", "8a", 0, 0, 0], ["La", "24d", 0.2789, 0, 0.25], ["O", "48e", 0.1014, 0.1397, 0.6287]], "relaxed_in": "B3LYP", "starting_structure": "a calculated one from the Materials Project", "before_relaxation": {"space_group": "Ia-3", "cell": {"a": 11.36}, "sites": [["La", "8a", 0, 0, 0], ["La", "24d", 0.2785, 0, 0.25], ["O", "48e", 0.1021, 0.1395, 0.6283]]}}, "measured": ["Measured at an unlisted temperature: a = 11.420 Å (Bommer, Zeitschrift für anorganische und allgemeine Chemie 241, 273, 1939; COD 1537842). Cells that old were often given in kX units, and so may be 0.2% too short. The relaxed volume is 1.1% larger. Only the cell is compared, since that entry's coordinates are uncertain."], "notes_on_the_results": {"notes": ["Relaxed La₂O₃: space group Ia-3, 40 atoms in the primitive cell, 18.82 Å³ per atom, 5.75 g/cm³", "Neighbours: La1 has 6 O at 2.47 Å [LaO₆ octahedron, angles 79 to 101°]. La2 has 6 O (2 at 2.43, 2 at 2.44 and 2 at 2.53 Å). O has 4 La at 2.43 to 2.53 Å. The shortest La–La distance is 3.83 Å.", "Formation energy: −3.752 eV per atom, from double hcp La (space group P6_3/mmc) and O₂ molecules.", "Magnetism: no moments.", "r²SCAN had relaxed the crystal to 18.42 Å³ per atom.", "Band gap (B3LYP): 5.27 eV, indirect, from H to Γ. The least direct gap is 5.44 eV, at Γ. On this structure r²SCAN's gap is 3.85 eV, and its least direct gap is 4.02 eV."]}, "run_times": {"this_calculation": ["The learned potential PET-MAD, first guess at the structure, which DFT may not use (40 atoms): 15 s on 4 vCPUs (AMD EPYC).", "r²SCAN single point, 3 runs (40 atoms): from 11 s to 18 s (both of those: 4×4×4 k-mesh) on 16 vCPUs, summing to 41 s.", "r²SCAN single point (40 atoms, 2×2×2 k-mesh): 16 s on 4 vCPUs (Intel Xeon).", "r²SCAN relaxation (40 atoms, 3×3×3 k-mesh, 6 steps): 13 s on 16 vCPUs (AMD EPYC).", "B3LYP relaxation (40 atoms, 2×2×2 k-mesh, 5 steps): 48 s on 16 vCPUs (AMD EPYC).", "r²SCAN single point with band energies, 3 runs (40 atoms, 3×3×3 k-mesh): from 21 s (bands at 19 k-points) to 32 s (bands at 14 k-points) on 16 vCPUs, summing to 79 s.", "B3LYP single point (40 atoms, 2×2×2 k-mesh): 44 s on 16 vCPUs (Intel Xeon).", "Together these used 62 vCPU-minutes."]}}